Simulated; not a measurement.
{"formula": "La4Rh2Ga", "space_group": "Cc", "property": "relaxed structure and formation energy", "method": {"name": "r²SCAN", "program": "dft", "known_error": "On alloys and other crystals with few anions or none in our tests, it missed measured formation enthalpies by 0.05 eV per atom and volumes by 1.5% on average. Its competing phases and elements may have used any of our builds. Put on one zero, their energies agreed within 0.13 meV per atom in nine of ten, but about one magnetic run in fifty ended in another state."}, "notes": ["A learned potential took the relaxation's first steps, and DFT finished it. No distortion of lower symmetry was looked for, except any that an order of spins or orbitals brings, so the crystal may be unstable against one.", "The hull is built from a list of measured and predicted phases of these elements, in the same method. Most of those were relaxed by a learned potential and then loosely by DFT, which in a few left the potential's cell as it was.", "In our tests the cohesive energies of 22 transition metals missed by 0.4 eV per atom on average, and a compound carries its elements' errors in proportion.", "The states at the Fermi level are averaged over about 0.1 eV.", "A label such as La1 counts that element's sites, in the structure's order.", "The formation energy is relative to double hcp La, fcc Rh and α-Ga.", "Our list of phases has no other structure of this formula, so none was compared."], "values": {"formation_energy_eV_per_atom": -0.667, "energy_above_hull_meV_per_atom": 30, "cohesive_energy_eV_per_atom": 4.87, "band_gap_eV": 0.0, "states_at_fermi_level_per_eV_per_atom": 0.82, "unenhanced_sommerfeld_coefficient_mJ_per_K2_per_mol_of_atoms": 1.92, "density_g_per_cm3": 7.24, "volume_Å3_per_atom": 27.23, "magnetic_order": "none", "dimensions_of_bonding": 3, "is_polar": true, "nearest_neighbours_Å": {"La–Rh": 2.69, "Rh–Ga": 2.7}, "neighbours": {"La1": "3 Rh (1 at 2.94, 1 at 2.96 and 1 at 2.97 Å), 2 Ga at 3.24 and 3.30 Å and 7 La at 3.69 to 3.89 Å", "La2": "4 Rh (2 at 2.74 to 2.84 and 2 at 3.27 to 3.51 Å), 2 Ga at 3.11 and 3.39 Å and 8 La at 3.69 to 3.89 Å", "La3": "3 Rh (1 at 2.69, 1 at 3.07 and 1 at 3.16 Å), 1 Ga at 3.04 Å and 9 La at 3.71 to 4.16 Å [2 more Ga at 3.72 to 3.97 Å]", "La4": "4 Rh at 2.90 to 3.62 Å, 2 Ga at 3.33 and 3.41 Å and 7 La at 3.67 to 4.03 Å", "Rh1": "7 La (5 at 2.69 to 3.07 and 2 at 3.51 to 3.62 Å) and 1 Ga at 2.70 Å", "Rh2": "7 La at 2.74 to 3.27 Å", "Ga": "1 Rh at 2.70 Å and 7 La at 3.04 to 3.41 Å"}, "lowest_mixture_of_other_formulas": [{"formula": "La5Rh3", "space_group": "P-1", "share_of_atoms": 0.381, "formation_energy_eV_per_atom": -0.67, "structure_is_from": "Alexandria"}, {"formula": "La4Rh3", "space_group": "I-43d", "share_of_atoms": 0.333, "formation_energy_eV_per_atom": -0.736, "structure_is_from": "the Materials Project"}, {"formula": "LaGa", "space_group": "Cmcm", "share_of_atoms": 0.286, "formation_energy_eV_per_atom": -0.69, "structure_is_from": "the Materials Project"}], "energy_above_that_mixture_meV_per_atom": 30}, "structure": {"cell": {"a": 8.829, "b": 15.268, "c": 7.141, "beta": 127.62}, "sites": [["La", "4a", 0, 0.0311, 0], ["La", "4a", 0.0349, 0.4658, 0.8497], ["La", "4a", 0.313, 0.1827, 0.5467], ["La", "4a", 0.4702, 0.2728, 0.1735], ["Rh", "4a", 0.1788, 0.3437, 0.223], ["Rh", "4a", 0.259, 0.0907, 0.8981], ["Ga", "4a", 0.2561, 0.3685, 0.6483]], "relaxed_in": "r²SCAN", "before_relaxation": {"source": "a calculated one from the Alexandria database", "space_group": "Cc", "cell": {"a": 8.821, "b": 15.294, "c": 7.146, "beta": 127.45}, "sites": [["La", "4a", 0, 0.032, 0], ["La", "4a", 0.0363, 0.4663, 0.8521], ["La", "4a", 0.3032, 0.1814, 0.5421], ["La", "4a", 0.4614, 0.2715, 0.1691], ["Rh", "4a", 0.1788, 0.3428, 0.2252], ["Rh", "4a", 0.2594, 0.0919, 0.8938], ["Ga", "4a", 0.2554, 0.3681, 0.6519]]}}, "notes_on_the_results": {"notes": ["No lower state came from starting with parallel or opposed spins."]}, "run_times": {"relaxation_and_ground_state": ["The learned potential PET-MAD, first guess at the structure, which DFT may not use (14 atoms): 11 s on 4 vCPUs (AMD EPYC).", "r²SCAN single point, 2 runs (14 atoms): 38 s (90 k-points, light settings) and 55 s (36 k-points, spin-polarised) on 4 vCPUs (AMD EPYC).", "r²SCAN single point, 13 runs (14 atoms): from 20 s to 36 s (both of those: 90 k-points, spin-polarised, light settings) on 16 vCPUs (AMD EPYC), summing to 6.1 min.", "r²SCAN relaxation (14 atoms, 120 k-points, 7 steps): 45 s on 16 vCPUs (AMD EPYC).", "r²SCAN single point with band energies (14 atoms, 128 k-points, bands at 173 k-points): 61 s on 16 vCPUs (AMD EPYC).", "Together these used 2.2 vCPU-hours."]}}